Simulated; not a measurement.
{"formula": "CaTaVIr2", "space_group": "I-4m2", "property": "relaxed structure and formation energy", "method": {"name": "r²SCAN", "program": "dft", "known_error": "On alloys and other crystals with few anions or none in our tests, it missed measured formation enthalpies by 0.05 eV per atom and volumes by 1.5% on average. Its competing phases and elements may have used any of our builds. Put on one zero, their energies agreed within 0.13 meV per atom in nine of ten, but about one magnetic run in fifty ended in another state."}, "notes": ["A learned potential took the relaxation's first steps, and DFT finished it. No distortion of lower symmetry was looked for, except any that an order of spins or orbitals brings, so the crystal may be unstable against one.", "The values with spin–orbit coupling rest on a further run, with no atom moved. All the others leave it out.", "The hull is built from a list of measured and predicted phases of these elements, in the same method. Most of those were relaxed by a learned potential and then loosely by DFT, which in a few left the potential's cell as it was.", "In our tests the cohesive energies of 22 transition metals missed by 0.4 eV per atom on average, and a compound carries its elements' errors in proportion.", "The states at the Fermi level are averaged over about 0.1 eV.", "Our list of phases has no other structure of this formula, so none was compared."], "structure": {"cell": {"a": 4.321, "c": 10.387}, "sites": [["Ca", "2a", 0, 0, 0], ["Ta", "2c", 0, 0.5, 0.25], ["V", "2d", 0, 0.5, 0.75], ["Ir", "4e", 0, 0, 0.3748]], "relaxed_in": "r²SCAN", "before_relaxation": {"source": "a calculated one from the Alexandria database", "space_group": "I-4m2", "cell": {"a": 4.339, "c": 10.497}, "sites": [["Ca", "2a", 0, 0, 0], ["Ta", "2c", 0, 0.5, 0.25], ["V", "2d", 0, 0.5, 0.75], ["Ir", "4e", 0, 0, 0.375]]}}, "values": {"formation_energy_eV_per_atom": -0.522, "energy_above_hull_meV_per_atom": 77, "cohesive_energy_eV_per_atom": 6.31, "band_gap_eV": 0.0, "states_at_fermi_level_per_eV_per_atom": 0.67, "unenhanced_sommerfeld_coefficient_mJ_per_K2_per_mol_of_atoms": 1.58, "density_g_per_cm3": 11.24, "volume_Å3_per_atom": 19.4, "magnetic_order": "none", "formation_energy_with_spin_orbit_eV_per_atom": -0.528, "band_gap_with_spin_orbit_eV": 0.0, "states_at_fermi_level_with_spin_orbit_per_eV_per_atom": 0.66, "dimensions_of_bonding": 3, "is_polar": false, "nearest_neighbours_Å": {"Ta–Ir": 2.52, "V–Ir": 2.52, "Ca–Ir": 3.32}, "neighbours": {"Ca": "8 Ir at 3.32 Å, 4 Ta at 3.38 Å and 4 V at 3.38 Å", "Ta": "4 Ir at 2.52 Å, 4 V at 3.06 Å and 4 Ca at 3.38 Å [distorted cuboctahedron]", "V": "4 Ir at 2.52 Å, 4 Ta at 3.06 Å and 4 Ca at 3.38 Å [distorted cuboctahedron]", "Ir": "2 Ta at 2.52 Å, 2 V at 2.52 Å, 1 Ir at 2.60 Å and 4 Ca at 3.32 Å"}, "lowest_mixture_of_other_formulas": [{"formula": "Ca2TaIr3", "space_group": "P6_3/mmc", "share_of_atoms": 0.4, "formation_energy_eV_per_atom": -0.618, "structure_is_by_analogy": true}, {"formula": "CaTa2Ir2", "space_group": "I4/mmm", "share_of_atoms": 0.333, "formation_energy_eV_per_atom": -0.604, "structure_is_from": "OQMD"}, {"formula": "V3Ir", "space_group": "Pm-3n", "share_of_atoms": 0.267, "formation_energy_eV_per_atom": -0.563, "structure_is_from": "the Materials Project"}], "energy_above_that_mixture_meV_per_atom": 77}, "notes_on_the_results": {"notes": ["The formation energy is relative to fcc Ca, bcc Ta, bcc V and fcc Ir.", "No lower state came from starting with parallel or opposed spins. The first, coarse run had moments, which died in the relaxation."]}, "run_times": {"relaxation_and_ground_state": ["The learned potential PET-OMat, first guess at the structure, which DFT may not use (5 atoms): 9 s on 4 vCPUs (Intel Xeon).", "r²SCAN single point, 8 runs: from 7 s (5 atoms, 128 k-points, spin-polarised) to 58 s (10 atoms, 256 k-points, spin-polarised, light settings) on 4 vCPUs (AMD EPYC), summing to 3.0 min.", "r²SCAN single point (10 atoms, 256 k-points, spin-polarised, light settings): 18 s on 16 vCPUs (AMD EPYC).", "r²SCAN relaxation, 2 runs (5 atoms, 400 k-points, spin-polarised, 5 steps): 31 s each on 4 vCPUs (AMD EPYC).", "r²SCAN single point with band energies (5 atoms, 512 k-points, bands at 199 k-points): 25 s on 4 vCPUs (AMD EPYC).", "r²SCAN single point with density of states (5 atoms, 243 k-points, 1,944-point k-mesh for the density of states): 21 s on 4 vCPUs (AMD EPYC).", "r²SCAN+SOC single point with density of states (5 atoms, 243 k-points, 1,944-point k-mesh for the density of states): 17 s on 16 vCPUs (AMD EPYC).", "Together these used 29 vCPU-minutes."]}}